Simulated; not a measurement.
{"formula": "CrMn4Co3", "space_group": "P4/mmm", "property": "magnetic ground state among collinear orders", "method": {"name": "r²SCAN", "program": "dft", "known_error": "On metals of V to Ni other than oxides and halides in our tests, it told rightly whether a magnet has a net moment or is an antiferromagnet in 82 of 96, made strong magnets' net moments 14% too large on average, and gave moments to 13 of 22 that have no magnetic order. Its competing phases and elements may have used any of our builds. Put on one zero, their energies agreed within 0.13 meV per atom in nine of ten, but about one magnetic run in fifty ended in another state."}, "notes": ["The moments are spins alone, and a site's is that within a sphere whose radius is about 0.4 of its atom's shortest bond.", "A label such as Mn1 counts that element's sites, in the structure's order.", "The polarisation is averaged over about 0.1 eV.", "Moments that are too large can reverse the polarisation's sign, as they do in iron.", "r²SCAN puts the magnetic metals Cr, Fe and Co too low in energy beside many of their compounds, so one that has been made can seem unstable, most of all where that element is among its competing phases.", "In our tests r²SCAN made most magnetic metals' net moments too large, a few by over half. A weak moment can be several times too large, and even a large one may not be real.", "r²SCAN's large moments on Mn made several metals' volumes over 5% too large in our tests."], "caution": "Some of these results are doubtful; see the notes after them.", "structure": {"cell": {"a": 2.897, "c": 11.463}, "sites": [["Cr", "1a", 0, 0, 0], ["Mn", "2h", 0.5, 0.5, 0.1348], ["Mn", "2h", 0.5, 0.5, 0.3783], ["Co", "1b", 0, 0, 0.5], ["Co", "2g", 0, 0, 0.2543]], "relaxed_in": "r²SCAN", "starting_structure": "a calculated one from the Alexandria database"}, "values": {"magnetic_order": "ferrimagnetic", "kind_of_order_is_decided_in_this_method": true, "net_moment_μB_per_formula_unit": 13.1, "magnetisation_T": 1.59, "site_moments_μB": {"Cr": -2.87, "Mn1": 3.15, "Mn2": 3.1, "Co1": 1.09, "Co2": 1.53}, "spin_polarisation_at_fermi_level_percent": 84, "list_of_orders": [{"order": "the ground state's order (spins opposed in none of the Co2–Mn1 pairs at 2.46 Å, none of the Co1–Mn2 pairs at 2.48 Å, none of the Co2–Mn2 pairs at 2.49 Å, all of the Cr–Mn1 pairs at 2.57 Å and none of the Co1–Co2 pairs at 2.82 Å)", "energy_meV_per_magnetic_atom": 0}, {"order": "spins opposed in none of the Co2–Mn1 pairs at 2.46 Å, half of the Co1–Mn2 pairs at 2.48 Å, half of the Co2–Mn2 pairs at 2.49 Å, all of the Cr–Mn1 pairs at 2.57 Å and all of the Co1–Co2 pairs at 2.82 Å", "energy_meV_per_magnetic_atom": 91}, {"order": "spins opposed in none of the Co2–Mn1 pairs at 2.46 Å, none of the Co1–Mn2 pairs at 2.48 Å, all of the Co2–Mn2 pairs at 2.49 Å, all of the Cr–Mn1 pairs at 2.57 Å and all of the Co1–Co2 pairs at 2.82 Å", "energy_meV_per_magnetic_atom": 100}, {"order": "spins opposed in all of the Co2–Mn1 pairs at 2.46 Å, none of the Co1–Mn2 pairs at 2.48 Å, none of the Co2–Mn2 pairs at 2.49 Å, all of the Cr–Mn1 pairs at 2.57 Å and none of the Co1–Co2 pairs at 2.82 Å", "energy_meV_per_magnetic_atom": 161}]}, "ground_state": {"method": "r²SCAN", "program": "dft", "energy_above_hull_meV_per_atom": 46}, "notes_on_the_results": {"notes": ["By their coarse meshes of k-points, the list's energies can be several meV off.", "Spins are parallel out to 2.49 Å, and opposed in all of the Cr–Mn1 pairs at 2.57 Å and in none of the Mn2–Mn2 pairs at 2.79 Å.", "This is the lowest state found from 73 collinear starts. The list's distances and energies, per Cr or Mn or Co atom, are from rougher runs with fewer k-points, on the structure relaxed from parallel spins. Some spins of a parallel start turned over by themselves, so there is no relaxed parallel state to compare with. The list leaves out further states, from +108 up."]}}